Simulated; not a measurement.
{"series": "The ions of ZrCp₃₋ₙMeₙ, in the gas", "what_changes": "the number of Cp ligands that Me replaces, n", "about": "These values are gathered from the members' own records, and the series may have further members that aren't given here. A pair of members is compared in the methods that have both. The methods disagree on it if two put it in opposite orders, each by more than any stated margin, and it's otherwise too close to tell if one is within that margin. Signs are counted likewise. A percentage is null where the mean size is within the margin. Agreement between methods doesn't show that they're right.", "quantities": [{"quantity": "the vertical ionisation energy, in eV", "methods_and_checks": ["Single points in PySCF, in a triple-zeta basis with diffuse functions (quadruple zeta for CCSD(T)), on ωB97X-D3(BJ) structures, with a shared spin–orbit shift and, unless the value is vertical, zero-point energy. A member may never have been made. The check that follows covers only the members that are marked as within it. On 24 measured vertical ionisation energies of transition metals' compounds (d⁰ and d¹⁰ halides and oxides, metallocenes and two carbonyls), ωB97M-V is off by a mean of 0.22 eV (2.3%), which passes the limit of 5% that was set beforehand, as do its trends."], "members": [{"member": "ZrCp2Me", "ωB97M-V": 5.73, "PBE0-D3(BJ)": 5.72, "r²SCAN-D4": 5.77, "B2GP-PLYP-D3(BJ)": 5.68}, {"member": "ZrCpMe2", "ωB97M-V": 6.16, "PBE0-D3(BJ)": 6.14, "r²SCAN-D4": 6.17, "B2GP-PLYP-D3(BJ)": 6.15, "CCSD(T)": 6.22}, {"member": "ZrMe3", "ωB97M-V": 6.48, "PBE0-D3(BJ)": 6.48, "r²SCAN-D4": 6.48, "B2GP-PLYP-D3(BJ)": 6.5, "CCSD(T)": 6.56}], "agreement": {"margin": 0.05, "all methods": {"on_each_member's_sign": {"agree": 3, "disagree": 0}, "on_each_pair's_order": {"agree": 3, "disagree": 0}}, "PBE0-D3(BJ) against ωB97M-V": {"on_each_member's_sign": {"agree": 3, "disagree": 0}, "on_each_pair's_order": {"agree": 3, "disagree": 0}, "mean_difference": -0.01, "mean_absolute_difference_as_percent_of_the_mean_size": 0.2, "mean_absolute_difference_in_changes_between_members_as_percent_of_their_mean_size": 2.7}, "r²SCAN-D4 against ωB97M-V": {"on_each_member's_sign": {"agree": 3, "disagree": 0}, "on_each_pair's_order": {"agree": 3, "disagree": 0}, "mean_difference": 0.0167, "mean_absolute_difference_as_percent_of_the_mean_size": 0.3, "mean_absolute_difference_in_changes_between_members_as_percent_of_their_mean_size": 5.3}, "B2GP-PLYP-D3(BJ) against ωB97M-V": {"on_each_member's_sign": {"agree": 3, "disagree": 0}, "on_each_pair's_order": {"agree": 3, "disagree": 0}, "mean_difference": -0.0133, "mean_absolute_difference_as_percent_of_the_mean_size": 0.4, "mean_absolute_difference_in_changes_between_members_as_percent_of_their_mean_size": 9.3}, "CCSD(T) against ωB97M-V": {"on_each_member's_sign": {"agree": 2, "disagree": 0}, "on_each_pair's_order": {"agree": 1, "disagree": 0}, "mean_difference": 0.07, "mean_absolute_difference_as_percent_of_the_mean_size": 1.1, "mean_absolute_difference_in_changes_between_members_as_percent_of_their_mean_size": 6.2}}}, {"quantity": "the adiabatic ionisation energy, in eV", "methods_and_checks": ["Single points in PySCF, in a triple-zeta basis with diffuse functions (quadruple zeta for CCSD(T)), on ωB97X-D3(BJ) structures, with a shared spin–orbit shift and, unless the value is vertical, zero-point energy. A member may never have been made. Each ion has the lowest form that any start reached. Other isomers weren't searched for, and may lie lower. The check that follows covers only the members that are marked as within it. On 23 measured adiabatic ionisation energies of transition metals' compounds (small oxides, carbonyls, Cp compounds and three monofluorides), ωB97M-V is off by a mean of 0.22 eV (2.9%), which passes the limit of 5% that was set beforehand, as do its trends."], "members": [{"member": "ZrCp2Me", "ωB97M-V": 5.71, "PBE0-D3(BJ)": 5.69, "r²SCAN-D4": 5.75, "B2GP-PLYP-D3(BJ)": 5.65}, {"member": "ZrCpMe2", "ωB97M-V": 5.93, "PBE0-D3(BJ)": 5.86, "r²SCAN-D4": 5.87, "B2GP-PLYP-D3(BJ)": 5.88, "CCSD(T)": 5.96}, {"member": "ZrMe3", "ωB97M-V": 6.28, "PBE0-D3(BJ)": 6.27, "r²SCAN-D4": 6.27, "B2GP-PLYP-D3(BJ)": 6.28, "CCSD(T)": 6.34}], "agreement": {"margin": 0.05, "all methods": {"on_each_member's_sign": {"agree": 3, "disagree": 0}, "on_each_pair's_order": {"agree": 3, "disagree": 0}}, "PBE0-D3(BJ) against ωB97M-V": {"on_each_member's_sign": {"agree": 3, "disagree": 0}, "on_each_pair's_order": {"agree": 3, "disagree": 0}, "mean_difference": -0.0333, "mean_absolute_difference_as_percent_of_the_mean_size": 0.6, "mean_absolute_difference_in_changes_between_members_as_percent_of_their_mean_size": 10.5}, "r²SCAN-D4 against ωB97M-V": {"on_each_member's_sign": {"agree": 3, "disagree": 0}, "on_each_pair's_order": {"agree": 3, "disagree": 0}, "mean_difference": -0.01, "mean_absolute_difference_as_percent_of_the_mean_size": 0.6, "mean_absolute_difference_in_changes_between_members_as_percent_of_their_mean_size": 17.5}, "B2GP-PLYP-D3(BJ) against ωB97M-V": {"on_each_member's_sign": {"agree": 3, "disagree": 0}, "on_each_pair's_order": {"agree": 3, "disagree": 0}, "mean_difference": -0.0367, "mean_absolute_difference_as_percent_of_the_mean_size": 0.6, "mean_absolute_difference_in_changes_between_members_as_percent_of_their_mean_size": 10.5}, "CCSD(T) against ωB97M-V": {"on_each_member's_sign": {"agree": 2, "disagree": 0}, "on_each_pair's_order": {"agree": 1, "disagree": 0}, "mean_difference": 0.045, "mean_absolute_difference_as_percent_of_the_mean_size": 0.7, "mean_absolute_difference_in_changes_between_members_as_percent_of_their_mean_size": 8.6}}}, {"quantity": "the adiabatic electron affinity, in eV", "methods_and_checks": ["Single points in PySCF, in a triple-zeta basis with diffuse functions (quadruple zeta for CCSD(T)), on ωB97X-D3(BJ) structures, with a shared spin–orbit shift and, unless the value is vertical, zero-point energy. A member may never have been made. Each ion has the lowest form that any start reached. Other isomers weren't searched for, and may lie lower. The check that follows covers only the members that are marked as within it. On 36 measured adiabatic electron affinities of transition metals' compounds (mostly oxides and carbonyls, with only two halides), ωB97M-V is off by a mean of 0.20 eV (9.8%), which passes the limit of 12% that was set beforehand, as do its trends."], "members": [{"member": "ZrCp2Me", "note": "The methods disagree on the spin of ZrCp2Me⁻: the triplet is lower in PBE0-D3(BJ) and r²SCAN-D4, by up to 0.10 eV. The relaxed ZrCp2Me⁻ is taken as the singlet in every method.", "ωB97M-V": 0.17, "PBE0-D3(BJ)": 0.15, "r²SCAN-D4": 0.19, "B2GP-PLYP-D3(BJ)": 0.27}, {"member": "ZrCpMe2", "note": "The methods disagree on the spin of ZrCpMe2⁻: the triplet is lower in PBE0-D3(BJ) and r²SCAN-D4, by up to 0.16 eV. The relaxed ZrCpMe2⁻ is taken as the singlet in every method.", "ωB97M-V": 0.3, "PBE0-D3(BJ)": 0.23, "r²SCAN-D4": 0.24, "B2GP-PLYP-D3(BJ)": 0.39, "CCSD(T)": 0.48}, {"member": "ZrMe3", "ωB97M-V": 0.45, "PBE0-D3(BJ)": 0.38, "r²SCAN-D4": 0.35, "B2GP-PLYP-D3(BJ)": 0.54, "CCSD(T)": 0.68}], "agreement": {"margin": 0.05, "all methods": {"on_each_member's_sign": {"agree": 3, "disagree": 0}, "on_each_pair's_order": {"agree": 2, "disagree": 0, "too_close_to_tell": 1}}, "PBE0-D3(BJ) against ωB97M-V": {"on_each_member's_sign": {"agree": 3, "disagree": 0}, "on_each_pair's_order": {"agree": 3, "disagree": 0}, "mean_difference": -0.0533, "mean_absolute_difference_as_percent_of_the_mean_size": 17.4, "mean_absolute_difference_in_changes_between_members_as_percent_of_their_mean_size": 17.9}, "r²SCAN-D4 against ωB97M-V": {"on_each_member's_sign": {"agree": 3, "disagree": 0}, "on_each_pair's_order": {"agree": 2, "disagree": 0, "too_close_to_tell": 1}, "mean_difference": -0.0467, "mean_absolute_difference_as_percent_of_the_mean_size": 19.6, "mean_absolute_difference_in_changes_between_members_as_percent_of_their_mean_size": 42.9}, "B2GP-PLYP-D3(BJ) against ωB97M-V": {"on_each_member's_sign": {"agree": 3, "disagree": 0}, "on_each_pair's_order": {"agree": 3, "disagree": 0}, "mean_difference": 0.0933, "mean_absolute_difference_as_percent_of_the_mean_size": 30.4, "mean_absolute_difference_in_changes_between_members_as_percent_of_their_mean_size": 3.6}, "CCSD(T) against ωB97M-V": {"on_each_member's_sign": {"agree": 2, "disagree": 0}, "on_each_pair's_order": {"agree": 1, "disagree": 0}, "mean_difference": 0.205, "mean_absolute_difference_as_percent_of_the_mean_size": 54.7, "mean_absolute_difference_in_changes_between_members_as_percent_of_their_mean_size": 33.3}}}, {"quantity": "the peak of the total cross section for ionisation by electrons, in Å²", "methods_and_checks": ["The binary-encounter-Bethe (BEB) model, on PySCF's Hartree–Fock orbitals with its threshold moved to DFT's ionisation energy, or on G₀W₀'s levels from ωB97X-D3(BJ). Both have core potentials beyond Ne. On 1 measured peak cross section of a transition metal's compound, BEB on Hartree–Fock's levels is off by 0.30 Å² (2.0%), but that is too few to judge."], "members": [{"member": "ZrCp2Me", "BEB on Hartree–Fock's levels": 29.8, "BEB on G₀W₀'s levels": 33.9}, {"member": "ZrCpMe2", "BEB on Hartree–Fock's levels": 22.1, "BEB on G₀W₀'s levels": 25.0}, {"member": "ZrMe3", "BEB on Hartree–Fock's levels": 14.7, "BEB on G₀W₀'s levels": 16.5}], "agreement": {"BEB on G₀W₀'s levels against BEB on Hartree–Fock's levels": {"on_each_member's_sign": {"agree": 3, "disagree": 0}, "on_each_pair's_order": {"agree": 3, "disagree": 0}, "mean_difference": 2.93, "mean_absolute_difference_as_percent_of_the_mean_size": 13.2, "mean_absolute_difference_in_changes_between_members_as_percent_of_their_mean_size": 15.2}}}, {"quantity": "the mean static electronic polarisability, in Å³", "methods_and_checks": ["ωB97M-V without its VV10 term, in PySCF, with all electrons in x2c-TZVPPall and diffuse functions. The polarisability is the electronic part alone, from the dipole in small static fields. The check that follows covers only the members that are marked as within it. On 16 measured polarisabilities (of hydrides, halides, three metallocenes and OsO4), ωB97M-V is off by a mean of 0.31 Å³ (3.6%), which passes the limit of 6% that was set beforehand, as do its trends."], "members": [{"member": "ZrCp2Me", "ωB97M-V": 23.3}, {"member": "ZrCpMe2", "ωB97M-V": 19.0}, {"member": "ZrMe3", "ωB97M-V": 14.9}]}]}